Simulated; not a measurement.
{"formula": "Zr6CuZn", "space_group": "Pm-3", "property": "optical response and colour of a metal", "method": {"name": "r²SCAN", "program": "dft", "known_error": "In our tests on 21 metals, its reflectance near 633 nm missed the measured one by 4 percentage points in the median, but by 19 to 28 in copper, TiN and AuAl₂, and in an earlier test by 38 in VN."}, "notes": ["The spectrum is that of independent particles, without local fields or spin–orbit coupling. The free electrons' damping isn't calculated, but taken as 0.1 eV. The transitions between bands are smeared by 0.1 eV, and their lifetimes, which would smooth peaks and dips, are left out.", "A reflectance is a flat surface's at normal incidence, and the colour is that of its mirror reflection in daylight. They and ε are means over polarisations. The film is free-standing and has that mean ε, and the sunlight is AM1.5G. The sphere is far smaller than the wavelength, and a value for a range is a mean over photon energy.", "These are the figures of the magnetic order that is given, and can change much with that order. The plasma energy and colour can be far off if the moments are false.", "The lowest plasmon is taken as the first energy at which ε₁ rises through zero with an ε₂ under 2, or under 5 if that zero is sharp. The strongest peak of energy loss can lie far higher. Over 8 eV ε₁ often grazes zero, so the plasmon can be many eV wide, and another zero could have counted. Its energy hasn't been tested against measurement."], "caution": "The crystal's structure or ground state is in some doubt; see the notes after the results.", "values": {"unscreened_plasma_energy_of_free_electrons_eV": 3.82, "lowest_plasmon_eV": 16.2, "interband_onset_eV": null, "reflectance_percent": {"450 nm": 63, "550 nm": 63, "633 nm": 67, "650 nm": 67}, "permittivity_at_633_nm": {"ε1": -11, "ε2": 24}, "interband_ε2": {"0.5 eV": 72, "0.75 eV": 71, "1 eV": 48, "1.25 eV": 47, "1.5 eV": 44, "2 eV": 24, "3 eV": 11, "5 eV": 6.7}, "plasmonic_quality_−ε1/ε2_at_633_nm": 0.46, "colour_CIELAB": {"L*": 84, "a*": 2, "b*": 0, "C*": 2}, "sunlight_absorbed_by_an_opaque_piece_percent": 32, "daylight_through_a_10_nm_film_percent": 20, "absorption_of_a_small_sphere_in_water_um2_per_um3": {"400 to 700 nm": 14, "700 to 1350 nm": 3.2}, "mean_interband_ε2_from_800_to_2500_nm": 56}, "structure": {"cell": {"a": 5.459}, "sites": [["Zr", "6f", 0.2481, 0, 0.5], ["Cu", "1a", 0, 0, 0], ["Zn", "1b", 0.5, 0.5, 0.5]], "relaxed_in": "r²SCAN", "starting_structure": "a calculated one from the Alexandria database"}, "ground_state": {"method": "r²SCAN", "program": "dft", "energy_above_hull_meV_per_atom": 77, "magnetic_order": "ferromagnetic", "kind_of_order_is_decided_in_this_method": false}, "notes_on_the_results": {"notes": ["With the transitions between bands, the lowest plasmon lies at 16.20 eV, where the mean ε₁ rises through zero and ε₂, with the free electrons' part, is 0.44.", "Up to 8 eV, the mean ε₂ of the transitions between bands has a local peak of 8.2 at 6.0 eV. It is already over 1 at 0.3 eV, the lowest energy that is looked at, so no onset is given. A clear window, in which it stays under 1 just above the plasmon, is looked for only where the plasmon lies under 5 eV.", "The absorption of a small sphere of it in water has no strong, clear peak between 0.5 and 5 eV, but rises to 64 μm² per μm³ by 5 eV. The sphere's plasmon needs ε₁ near −3.5 and a small ε₂.", "The remaining notes are on the crystal's structure and ground state.", "DFT often gives a metal weak moments that the real one lacks, so this one's may not be real."]}, "run_times": {"this_property": ["r²SCAN single point with independent-particle optics (8 atoms, 9×9×9 k-mesh, 130 bands, k·p interpolation between the k-points, spin-polarised): 2.3 min on 4 vCPUs (AMD EPYC)."]}}